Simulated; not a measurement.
{"formula": "CaMg2SbAs", "space_group": "P3m1", "property": "Raman spectrum", "method": {"name": "harmonic modes at Γ, from force constants by displacements in r²SCAN+rVV10, and Born charges and Raman tensors by perturbation theory in r²SCAN, with Placzek's formula for a powder's areas at 532 nm and 300 K, off resonance", "program": "The DFT code, with our own scripts for the modes, their symmetries and their areas", "known_error": "In our tests on 40 insulators, half of 110 measured Raman lines were met within 1.4%, and nine in ten within 7%; the line of largest area was the one that is measured strongest in 8 of 10 crystals (whose spectra we took from memory), and no efficiency was set against a measured one."}, "notes": ["Strongest means of largest area. Widths aren't calculated, and a narrow line may stand taller.", "Only a few kinds of bond are examined in naming a mode's motion, so it may also stretch others.", "Stability away from Γ wasn't calculated.", "The values leave out spin–orbit coupling.", "The remaining notes are on the crystal's structure and ground state.", "The gap in r²SCAN+rVV10 is typically 20 to 30% too narrow, by our tests.", "With spin–orbit coupling a gap in r²SCAN+rVV10 is usually too narrow, so it needn't be nearer the real one than the gap without."], "caution": "Some of these results are doubtful; see the notes after them.", "values": {"lines_allowed_by_symmetry": 8, "strongest_line_cm-1": 147, "strongest_line_percent_of_area": 43, "strongest_line_efficiency_1e-9_per_cm_per_sr": 1200, "total_efficiency_1e-9_per_cm_per_sr": 2800, "lines": [{"frequency_cm-1": 97, "symmetry": "E", "area_percent_of_strongest": 69, "kinetic_energy_and_motion": "As 48%, Sb 39%"}, {"frequency_cm-1": 147, "symmetry": "A1", "area_percent_of_strongest": 100, "kinetic_energy_and_motion": "Sb 50%, As 46%"}, {"frequency_cm-1": 149, "symmetry": "E", "area_percent_of_strongest": 4, "kinetic_energy_and_motion": "Ca 86%"}, {"frequency_cm-1": 172, "symmetry": "A1", "area_percent_of_strongest": "<1", "kinetic_energy_and_motion": "Ca 60%, As 22%"}, {"frequency_cm-1": 237, "symmetry": "E", "area_percent_of_strongest": "<1", "kinetic_energy_and_motion": "Mg 79%, As 18%; stretches Mg–As"}, {"frequency_cm-1": 238, "symmetry": "A1", "area_percent_of_strongest": 51, "kinetic_energy_and_motion": "Mg 92%; stretches Mg–Sb"}, {"frequency_cm-1": 265, "symmetry": "E", "area_percent_of_strongest": 2, "kinetic_energy_and_motion": "Mg 88%; stretches Mg–Sb"}, {"frequency_cm-1": 271, "symmetry": "A1", "area_percent_of_strongest": 6, "kinetic_energy_and_motion": "Mg 76%, Ca 18%; stretches Mg–As"}], "optical_modes_by_where_symmetry_allows_them": {"Raman and infrared": "4A1 + 4E"}, "mean_electronic_permittivity": 8.4}, "structure": {"cell": {"a": 4.494, "c": 7.31}, "sites": [["Ca", "1a", 0, 0, 0], ["Mg", "1b", "1/3", "2/3", 0.3447], ["Mg", "1c", "2/3", "1/3", 0.6075], ["Sb", "1b", "1/3", "2/3", 0.7442], ["As", "1c", "2/3", "1/3", 0.2387]], "relaxed_in": "r²SCAN+rVV10", "starting_structure": "a calculated one from the Open Quantum Materials Database"}, "ground_state": {"method": "r²SCAN+rVV10", "program": "dft", "energy_above_hull_meV_per_atom": 24, "magnetic_order": "none"}, "notes_on_the_results": {"notes": ["The line at 97 cm⁻¹ is 69% as strong as the strongest, so the calculation's error could make them change places.", "In the vibration at 147 cm⁻¹, with the largest move of an atom taken as 0.1 Å, the first-order changes of length include +0.02 to +0.06 Å for Mg–As (2.70 to 2.71 Å long), +0.04 to +0.10 Å for Mg–Sb (2.78 to 2.92 Å long, and changing most at 2.92), −0.04 Å for Ca–As (3.13 Å long) and −0.06 Å for Ca–Sb (3.20 Å long).", "For the three strongest lines, the sites with at least 15% of the kinetic energy are: Sb (50%) and As (46%) in the A1 line at 147 cm⁻¹; As (48%) and Sb (39%) in the E line at 97 cm⁻¹; Mg1 (63%) and Mg2 (29%) in the A1 line at 238 cm⁻¹. An element's sites are numbered in the structure's order.", "With a least direct gap of only 1.63 eV in r²SCAN+rVV10, the Raman strengths are rough, and in our test a gap of 1.2 eV gave ZnO the wrong strongest line. They grow fast as a gap narrows, so any error in the gap shows in them, and a laser of 2.33 eV that is near the real gap, or above it, gives other strengths, by resonance.", "Polar modes are given at their transverse frequencies, with only the Raman area that is scattered within about 15 cm⁻¹ of those. Their longitudinal and oblique waves scatter at other frequencies, up to 286 cm⁻¹, and are left out of the lines, the total and the shares."]}, "run_times": {"this_property": ["r²SCAN+rVV10 finite-difference Γ-point phonons with their ground state (5 atoms, 144 k-points): 20 s on 16 vCPUs (AMD EPYC).", "r²SCAN DFPT permittivity and Born charges with their ground state (5 atoms, 144 k-points, 405-point k-mesh for the density and further k-points of its own for the field's response): 63 s on 4 vCPUs (AMD EPYC).", "r²SCAN DFPT Raman tensors and χ⁽²⁾ with their ground state (5 atoms, 100 k-points, 486-point k-mesh for the density and further k-points of its own for the field's response): 2.7 min on 16 vCPUs (AMD EPYC).", "Together these used 53 vCPU-minutes."]}}